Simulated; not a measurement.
{"formula": "Ca3Al2Ge2", "space_group": "Immm", "property": "optical response and colour of a metal", "method": {"name": "r²SCAN", "program": "dft", "known_error": "In our tests on 21 metals, its reflectance near 633 nm missed the measured one by 4 percentage points in the median, but by 19 to 28 in copper, TiN and AuAl₂, and in an earlier test by 38 in VN."}, "notes": ["The spectrum is that of independent particles, without local fields or spin–orbit coupling. The free electrons' damping isn't calculated, but taken as 0.1 eV. The transitions between bands are smeared by 0.1 eV, and their lifetimes, which would smooth peaks and dips, are left out.", "A reflectance is a flat surface's at normal incidence, and the colour is that of its mirror reflection in daylight. They and ε are means over polarisations. The film is free-standing and has that mean ε, and the sunlight is AM1.5G. The sphere is far smaller than the wavelength, and a value for a range is a mean over photon energy.", "The lowest plasmon is taken as the first energy at which ε₁ rises through zero with an ε₂ under 2, or under 5 if that zero is sharp. The strongest peak of energy loss can lie far higher."], "structure": {"cell": {"a": 4.107, "b": 4.568, "c": 18.511}, "sites": [["Ca", "2a", 0, 0, 0], ["Ca", "4j", 0.5, 0, 0.1858], ["Al", "4i", 0, 0, 0.4319], ["Ge", "4j", 0.5, 0, 0.3544]], "relaxed_in": "r²SCAN", "starting_structure": "a calculated one from the Materials Project"}, "values": {"unscreened_plasma_energy_of_free_electrons_eV": 2.61, "least_unscreened_plasma_energy_over_polarisations_eV": 0.94, "polarisation_of_plasmon_and_onset": "along a", "lowest_plasmon_eV": 0.73, "interband_onset_eV": 0.74, "width_of_clear_window_above_plasmon_eV": 0.01, "reflectance_percent": {"450 nm": 45, "550 nm": 44, "633 nm": 45, "650 nm": 44}, "permittivity_at_633_nm": {"ε1": 14, "ε2": 16}, "interband_ε2": {"0.5 eV": 1.5, "0.75 eV": 6.3, "1 eV": 10, "1.25 eV": 11, "1.5 eV": 8.4, "2 eV": 16, "3 eV": 14, "5 eV": 5.6}, "colour_CIELAB": {"L*": 73, "a*": 0, "b*": 0, "C*": 0}, "sunlight_absorbed_by_an_opaque_piece_percent": 58, "daylight_through_a_10_nm_film_percent": 26, "width_of_hyperbolic_range_eV": 0.36, "absorption_of_a_small_sphere_in_water_um2_per_um3": {"400 to 700 nm": 11, "700 to 1350 nm": 4.7}, "mean_interband_ε2_from_800_to_2500_nm": 8.2}, "ground_state": {"method": "r²SCAN", "program": "dft", "energy_above_hull_meV_per_atom": 0, "magnetic_order": "none"}, "notes_on_the_results": {"notes": ["The free electrons' plasma energy is 2.61 eV (3.1 along a, 3.1 along b and 0.9 along c). The plasmon is given for light polarised along a, where the crystal conducts best. With the transitions between bands, the lowest plasmon lies at 0.73 eV, where that polarisation's ε₁ rises through zero and ε₂, with the free electrons' part, is 3.4. With such a loss a zero counts only if its width is under a fifth of its energy, and this one's is 0.12 eV, which depends on the assumed damping. By axis, the lowest plasmons are: 0.73 eV along a, none under 8 eV (a zero at 1.03 eV is too damped) along b and none under 8 eV (a zero at 0.17 eV is too damped) along c.", "Up to 8 eV, the mean ε₂ of the transitions between bands has local peaks of 12 at 1.2 eV and 18 at 2.4 eV. For light polarised along a, the ε₂ of the transitions between bands first reaches 1 at 0.74 eV. It stays under 1 from the plasmon up to 0.74 eV, which is a clear window of 0.01 eV, less than the transitions are smeared by.", "At 633 nm, depending on the polarisation, it reflects 47% along a, 42% along b and 45% along c, a contrast of 5 points.", "Between 0.5 and 5 eV, a small sphere of it in water absorbs with its most prominent peak at 0.68 eV, where its cross-section for each volume is 8.1 μm² per μm³ and ε is −2.9 + 3.8i for the polarisation that absorbs most. By 5 eV that cross-section has risen further, to 96. The sphere's plasmon needs ε₁ near −3.5 and a small ε₂.", "From 0.3 eV, the lowest energy that is looked at, to 0.66 eV the crystal is hyperbolic: ε₁ is negative for one polarisation and positive for another, and in both larger in size than ε₂. The loss matters least at 0.42 eV, where ε is −36 + 13i along a, −35 + 13i along b and 22 + 2.0i along c. Its upper end is set by the negative ε₁, where ε is −3.6 + 3.9i along a."]}, "run_times": {"this_property": ["r²SCAN single point with independent-particle optics (7 atoms, 392 k-points, 64 empty bands): 11 min on 4 vCPUs (Intel Xeon)."]}}